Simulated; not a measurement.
{"material": "amorphous Pb₂₉Zn₁₇La₁₀Te₄₄ oxide", "nominal_atomic_percent": {"La": 4.02, "O": 59.84, "Pb": 11.65, "Te": 17.67, "Zn": 6.83}, "how_its_cells_were_made": "The learned potential PET-MAD-S 1.6 cooled 6 melts of about 102 atoms (starting temperature 3600 to 4200 K) at 79 to 92 K/ps, with its pressure corrected to DFT's, to 45% of their starting temperature, and then to 300 K in a few ps. VASP, in r²SCAN+rVV10 without spin, then relaxed each glass's atoms and volume at 0 K. Springs kept the hot anions from pairing. So fast a quench leaves more disorder than a real glass has, and the composition may really crystallise or unmix.", "cells": 6, "density": {"method": "The volume that VASP's r²SCAN+rVV10 gave after the learned potential's quench.", "known_error": "It was 4% from the measured density (root mean square) in 45 oxide glasses and dense films.", "g_per_cm3": 6.43}, "thermal_conductivity": {"method": "Calculated by the harmonic theory of Allen and Feldman, in r²SCAN+rVV10 without spin, by our plane-wave PAW DFT code. That relaxed each cell's atoms again at its volume, to 0.003 eV/Å, and found its force constants by perturbation theory, at 500 eV and Γ. They were interpolated to 4×4×4 wavevectors, with the long-ranged forces of the Born charges. A mode's diffusivity sums its couplings to the others by the heat flux, and we gave that sum's delta function a Gaussian's standard deviation of 0.71 to 0.76 meV, which is four spacings of the lower half of the modes. The modes have Bose–Einstein statistics, and the structure is frozen at every temperature. Anharmonicity, the long free paths of sound waves, any electrons' heat and a film's interfaces are left out.", "known_error": "It usually reads low, and it failed its check on films. For about 55 bulk oxide glasses at room temperature, it gave a median 0.8 of the measured value, and 0.65 to 1.1 for eight in ten. About a quarter of those were measured as diffusivities, which we multiplied by our own heat capacities. For 19 oxide and nitride films the median was 0.8 too, but that range was 0.5 to 1.6, and it predicted the changes between one laboratory's films no better than assuming none. In–Zn and In–Ga–Zn oxides read 0.45 to 0.75, and no oxide of Hf or Zr could be checked. Other temperatures are nearly unchecked, and the cold values can be much lower still, as Si₃N₄'s was at 100 K.", "numerical_tests": "In tests on three to fourteen oxide cells each, other k-points, a higher cutoff or HSE06 moved the value at 300 K by under 2%. Twice the atoms moved Al₂O₃'s by 2%, and SiO₂'s by −1 ± 8%. VASP's force constants, with our own sum, agreed within 3% in two cells.", "cautions": ["Some of these results are doubtful; see the notes after them."], "at_300_k_w_per_m_k": 0.41, "its_standard_error_over_the_cells": 0.02, "by_cell_at_300_k_w_per_m_k": {"1": 0.419, "2": 0.425, "3": 0.336, "4": 0.441, "5": 0.416, "6": 0.421}, "thermal_diffusivity_at_300_k_mm2_per_s": 0.206, "by_temperature_w_per_m_k": {"100 K": 0.264, "150 K": 0.324, "200 K": 0.363, "250 K": 0.39, "300 K": 0.41, "400 K": 0.433, "500 K": 0.447, "600 K": 0.455}, "notes_on_the_results": {"cautions": ["In cells 1 and 3, some interpolated modes away from Γ are imaginary, and are left out."]}}, "minimum_thermal_conductivity": {"method": "Cahill and Pohl's formula, for comparison, with the speeds of sound from Voigt's averages of VASP's r²SCAN+rVV10 elastic constants. For those a learned potential proposed how the ions follow a strain.", "known_error": "For about 75 oxides and nitrides, the value at 300 K was a median 1.0 times the measured one, and 0.7 to 1.6 for eight in ten. Such cells' Young's moduli average about a fifth under the measured ones, so the speeds are probably a tenth low.", "longitudinal_and_transverse_speeds_km_per_s": [2.92, 1.54], "at_300_k_w_per_m_k": 0.49, "at_high_temperature_w_per_m_k": 0.5}, "thermodynamics": {"method": "Our harmonic sums over the same r²SCAN+rVV10 modes of our DFT code, at constant volume.", "known_error": "They weren't checked against measurements. They leave out anharmonicity, expansion, the glass transition and the configurational entropy.", "heat_capacity_j_per_g_k": {"100 K": 0.173, "150 K": 0.225, "200 K": 0.262, "250 K": 0.289, "300 K": 0.308, "400 K": 0.333, "500 K": 0.347, "600 K": 0.355}, "vibrational_entropy_at_300_k_j_per_k_and_mole_of_atoms": 28.2, "zero_point_energy_mev_per_atom": 53.8}, "vibrations": {"method": "Our sums over the same harmonic r²SCAN+rVV10 modes and Allen–Feldman diffusivities of our DFT code, with the cells pooled. A participation ratio is 1 where all atoms share a mode's energy equally.", "known_error": "They weren't checked against measurements. In four cells of various glasses, VASP's wavenumbers agreed within about 5 cm⁻¹ (root mean square). So small a cell describes the lowest band poorly, and overstates a localised mode's participation ratio.", "columns": ["per cent of the modes", "their mean diffusivity in mm²/s", "per cent of the conductivity at 300 K", "their mean participation ratio at Γ", "per cent of the infrared intensity at Γ, by the Born charges of every cell"], "by_wavenumber_per_cm": {"0 to 50": [8.0, 0.373, 17.5, 0.22, 0.8], "50 to 100": [15.3, 0.249, 22.3, 0.29, 2.5], "100 to 150": [12.4, 0.209, 14.9, 0.35, 4.1], "150 to 200": [10.3, 0.179, 10.2, 0.34, 5.0], "200 to 250": [7.8, 0.165, 6.9, 0.29, 6.7], "250 to 300": [6.6, 0.157, 5.3, 0.24, 9.6], "300 to 350": [6.5, 0.181, 5.7, 0.24, 10.6], "350 to 400": [6.0, 0.194, 5.4, 0.22, 8.4], "400 to 450": [4.6, 0.166, 3.2, 0.16, 6.6], "450 to 500": [2.9, 0.115, 1.3, 0.1, 3.8], "500 to 550": [2.0, 0.082, 0.6, 0.06, 3.7], "550 to 600": [2.7, 0.112, 1.0, 0.08, 9.2], "600 to 650": [3.8, 0.145, 1.6, 0.12, 10.6], "650 to 700": [4.8, 0.192, 2.4, 0.16, 11.0], "700 to 750": [4.4, 0.131, 1.4, 0.12, 5.3], "750 to 800": [1.9, 0.051, 0.2, 0.04, 1.9], "800 to 850": [0.1, 0.003, 0.0, 0.03, 0.1]}}, "dielectric_response": {"method": "Perturbation theory in r²SCAN+rVV10 by our DFT code, on a shifted 2×2×2 mesh, with the ions' part from the harmonic modes at Γ. One soft mode can dominate that part in a cell, so these are medians over every cell.", "known_error": "These weren't themselves checked against measurements. In 356 oxide cells both constants were a median 2% above those of a method in VASP, whose static constant erred by about 25% against measured oxides. That one was 1.6 to 1.8 times too high for five of nine films with much La or Zr, and only 0.4 to 0.6 of the four highest measured constants, those of Nb₂O₅, SrTa₂O₆, LaLuO₃ and a bismuth borate.", "electronic_dielectric_constant": 4.5, "static_dielectric_constant": 21.8, "mean_born_charges_e": {"La": 4.36, "O": -2.2, "Pb": 3.02, "Te": 3.53, "Zn": 2.26}}, "run_times": ["r²SCAN+rVV10 relaxation, perturbation theory with a field and Allen–Feldman sums in our DFT code, 6 runs (100 to 102 atoms): 617 to 979 s each on 16 vCPUs (AMD EPYC)."]}